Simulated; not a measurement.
{"formula": "TiCoPdAl", "space_group": "F-43m", "property": "Bader charges", "method": {"name": "r²SCAN, with Bader's analysis of the density", "program": "our DFT code", "known_error": "In our tests on over 100 crystals, our DFT code's and VASP's mean charges of an element differed by 0.01 e in the median, and by about 0.3 e at most, in perchlorates, where our DFT code's match a calculation with all the electrons."}, "notes": ["A Bader charge is not an oxidation state: in a salt it's usually smaller, and in an alloy it also counts how the atoms share the space.", "Our own script averages the atoms' charges, and gives any maximum of the density on a bond between two like atoms of a non-metal or metalloid to those atoms.", "Electrons between the atoms, as in an electride, count as an atom's unless the density has a maximum there.", "The remaining notes are on the crystal's structure and ground state.", "r²SCAN puts the magnetic metals Cr, Fe and Co too low in energy beside many of their compounds, so one that has been made can seem unstable, most of all where that element is among its competing phases.", "r²SCAN can give a metal moments that are too large, or that the real one lacks, and can choose the wrong order."], "caution": "The crystal's structure or ground state is in some doubt; see the notes after the results.", "values": {"mean_charges_e": {"Ti": 1.44, "Co": -0.94, "Pd": -2.01, "Al": 1.52}, "mean_basin_volumes_Å3": {"Ti": 9.6, "Co": 16.2, "Pd": 22.0, "Al": 7.7}}, "structure": {"cell": {"a": 6.056}, "sites": [["Ti", "4a", 0, 0, 0], ["Co", "4c", 0.25, 0.25, 0.25], ["Pd", "4d", 0.75, 0.75, 0.75], ["Al", "4b", 0.5, 0.5, 0.5]], "relaxed_in": "r²SCAN", "starting_structure": "a calculated one from the Open Quantum Materials Database"}, "ground_state": {"method": "r²SCAN", "program": "our DFT code", "energy_above_hull_meV_per_atom": 32, "magnetic_order": "antiferromagnetic"}, "notes_on_the_results": {"notes": ["The remaining notes are on the crystal's structure and ground state.", "In its magnetic order, a distortion strains the crystal by up to 1.7%, which is averaged out in the structure that is given."]}, "run_times": {"this_property": ["Our DFT code, r²SCAN single point with Bader charges (16 atoms, 1,024 k-points, spin-polarised): 98 s on 16 vCPUs (AMD EPYC)."]}}